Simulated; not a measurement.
{"formula": "MgNb3O8", "space_group": "Cm", "property": "Bader charges", "method": {"name": "r²SCAN, with Bader's analysis of the density", "program": "our DFT code", "known_error": "In our tests on over 100 crystals, our DFT code's and VASP's mean charges of an element differed by 0.01 e in the median, and by about 0.3 e at most, in perchlorates, where our DFT code's match a calculation with all the electrons."}, "notes": ["Sites are numbered by element in the order of the structure's list, and are given only where an element's atoms differ by 0.05 e or more.", "A Bader charge is not an oxidation state: in a salt it's usually smaller, and in an alloy it also counts how the atoms share the space.", "Our own script averages the atoms' charges, and gives any maximum of the density on a bond between two like atoms of a non-metal or metalloid to those atoms.", "The remaining notes are on the crystal's structure and ground state.", "r²SCAN can choose the wrong magnetic order, or give one to a crystal that really has none."], "caution": "The crystal's structure or ground state is in some doubt; see the notes after the results.", "values": {"mean_charges_e": {"Mg": 1.77, "Nb": 2.75, "O": -1.25}, "charges_of_unlike_sites_e": {"Nb1": 2.75, "Nb2": 2.82, "Nb3": 2.67, "O1": -1.14, "O2": -1.25, "O3": -1.23, "O4": -1.15, "O5": -1.41, "O6": -1.26, "O7": -1.26, "O8": -1.31}, "mean_basin_volumes_Å3": {"Mg": 4.8, "Nb": 9.8, "O": 15.3}}, "structure": {"cell": {"a": 12.598, "b": 3.922, "c": 6.759, "beta": 106.79}, "sites": [["Mg", "2a", 0, 0, 0], ["Nb", "2a", 0.0941, 0, 0.5756], ["Nb", "2a", 0.301, 0, 0.0161], ["Nb", "2a", 0.3999, 0, 0.6035], ["O", "2a", 0.061, 0, 0.3036], ["O", "2a", 0.1474, 0, 0.9294], ["O", "2a", 0.2541, 0, 0.6559], ["O", "2a", 0.3394, 0, 0.3124], ["O", "2a", 0.4478, 0, 0.9309], ["O", "2a", 0.5684, 0, 0.6151], ["O", "2a", 0.8271, 0, 0.0106], ["O", "2a", 0.9385, 0, 0.6456]], "relaxed_in": "r²SCAN", "starting_structure": "a calculated one from the Alexandria database"}, "ground_state": {"method": "r²SCAN", "program": "our DFT code", "energy_above_hull_meV_per_atom": 56, "magnetic_order": "antiferromagnetic"}, "notes_on_the_results": {"notes": ["The basins leave out 2% of the cell, where the density is under 0.001 electrons per bohr³.", "The remaining notes are on the crystal's structure and ground state.", "In r²SCAN, a gap as narrow as this crystal's is often half the real one, or less."]}, "run_times": {"this_property": ["Our DFT code, r²SCAN single point with Bader charges (24 atoms, 320 k-points, spin-polarised): 2.1 min on 16 vCPUs (AMD EPYC)."]}}